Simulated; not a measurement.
{"formula": "Sr2Pb3", "space_group": "P4/mbm", "property": "electric field gradients and quadrupole couplings", "method": {"name": "r²SCAN", "program": "dft", "known_error": "In our tests on 74 crystals, 83 quadrupole couplings of various elements lay typically 10% from the measured ones, and within 25% four times in five, though small ones can be far off."}, "notes": ["The gradients are for atoms at rest. Vzz is the tensor's principal value of largest size. A coupling is the size of eQVzz/h, for the isotope's tabulated quadrupole moment Q (Stone, IAEA, INDC(NDS)-0833, 2021). A site's number counts its element's sites in the structure's order.", "Spin–orbit coupling is left out, which can move the gradients at and beside Pb. In our tests it moved some heavy elements' by next to nothing, and Bi's in Bi₂Se₃ by over half.", "We haven't compared a gradient at Pb1 and Pb2 with measurement, so the known error doesn't cover it."], "structure": {"cell": {"a": 8.368, "c": 4.987}, "sites": [["Sr", "4g", 0.1731, 0.6731, 0], ["Pb", "2b", 0, 0, 0.5], ["Pb", "4h", 0.3715, 0.8715, 0.5]], "relaxed_in": "r²SCAN", "starting_structure": "a measured one from the Crystallography Open Database"}, "values": {"sites": {"Sr": {"Vzz_1e21_V_per_m2": 3.38, "asymmetry": 0.56, "Vzz_axis": "at right angles to c", "isotope": "87Sr", "quadrupole_coupling_size_MHz": 25.0, "highest_NQR_line_MHz": 4.05}, "Pb1": {"Vzz_1e21_V_per_m2": -32.3, "asymmetry": 0.0}, "Pb2": {"Vzz_1e21_V_per_m2": -45.8, "asymmetry": 0.3}}}, "ground_state": {"method": "r²SCAN", "program": "dft", "energy_above_hull_meV_per_atom": 11, "magnetic_order": "none"}, "notes_on_the_results": {"notes": ["At Pb1 and Pb2, a coarser mesh of k-points may change the gradient by up to a quarter, or by 0.04 × 10²¹ V/m² where it is small."]}, "run_times": {"this_property": ["r²SCAN single point with electric field gradients, 2 runs (10 atoms): 11 s (576 k-points) and 16 s (1,078 k-points) on 16 vCPUs (AMD EPYC)."]}}